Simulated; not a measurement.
{"material": "Ca in Ru", "family": "solutes and basal stacking faults in ruthenium and titanium", "design": {"metal": "Ru", "solute": "Ca"}, "subject": "A solute's effect on the basal stacking fault I₂ of an hcp metal", "method": "The DFT code: r²SCAN with PAW at 420 eV and Gaussian smearing of 0.2 eV, extrapolated to none. Periodic stacks of six basal layers of four atoms, with and without the intrinsic fault I₂, have their atoms relaxed in a fixed cell, on a mesh of 17×17×6 k-points in Ru and 15×15×6 in Ti. A solute's volume comes from the stress in a crystal of 96 atoms, which the learned potential PET-OMat (for Ru) or PET-MAD (for Ti) relaxes first. V, Cr, Mn, Fe and Co are given a starting spin. If that potential finds that a rattle lowers any stack with the solute, all four start from its rattled minima, on a coarser mesh.", "check_against_measurements": {"summary": "No measured slope was found for any hcp metal, so the checks are on others. Five solutes' slopes in Cu and Ag were off by 60% of their size, and the ratio between two pure fcc metals' faults by about 30%. A sixth slope, of Mg in Al (Kritzinger 1967), whose measured change is within its own error, was missed by 36 mJ/m² for each at.%. The one hcp metal with a measured fault, Co, came out with the wrong sign (−75 mJ/m², against 27, Korner 1983), and so isn't offered.", "properties": {"slope of the stacking-fault energy": {"bar": "unchecked", "least_change_taken_as_resolved": "20 mJ/m² per at.%"}}}, "limits": "All is at 0 K. The solute takes the place of a metal atom and lies at random, so it doesn't gather at the fault, and whether it would dissolve or precipitate isn't tested. Each solute has six images of itself two bond lengths away in its layer, with their spins parallel, and the slope is that between 0 and 4.2 at.%. A solute with spin starts from one state in each cell, and no lower one is sought.", "values": [{"property": "volume that one dissolved atom adds", "value": 8.0, "unit": "Å³"}, {"property": "stacking-fault energy of the pure metal", "value": 702.062, "unit": "mJ/m²"}, {"property": "slope of the stacking-fault energy", "value": -51.676, "unit": "mJ/m² per at.%"}], "report": "Ru is hcp here, with a = 2.704 Å, c = 4.262 Å and a bulk modulus of 339 GPa.\nIn the grain, Ca (in place of one Ru, 12 neighbours at 2.74–2.78 Å and the next at 3.76) changes the volume by +8.00 Å³, or +59% of one Ru atom's. The learned potential PET-OMat relaxed that cell, and r²SCAN relaxed it further.\nAt 0 K, the intrinsic stacking fault of pure Ru costs 702.1 mJ/m². With Ca as a quarter of the first, second or third layer from the fault, it costs 293.9, 480.5 or 685.8. Their mean, 486.7, stands for a random solution of 4.2 at.%, at that solution's own volume, so each at.% changes the fault's energy by -51.68 mJ/m².", "cells": [{"cell": "clean grain", "k_mesh": [5, 5, 5], "energy_eV": -565507.420461315, "stress_GPa": [[-0.1759, 0.0, -0.0], [0.0, -0.1759, -0.0], [-0.0, -0.0, -0.1115]], "total_site_moment_bohr_magnetons": 0.0, "start_made_by": "the ideal lattice", "start_angstrom": {"symbols": ["Ru", "Ru", "Ru", "Ru", "Ru", "Ru", "Ru", "Ru", "Ru", "Ru", "Ru", "Ru", "Ru", "Ru", "Ru", "Ru", "Ru", "Ru", "Ru", "Ru", "Ru", "Ru", "Ru", "Ru", "Ru", "Ru", "Ru", "Ru", "Ru", "Ru", "Ru", "Ru", "Ru", "Ru", "Ru", "Ru", "Ru", "Ru", "Ru", "Ru", "Ru", "Ru", "Ru", "Ru", "Ru", "Ru", "Ru", "Ru", "Ru", "Ru", "Ru", "Ru", "Ru", "Ru", "Ru", "Ru", "Ru", "Ru", "Ru", "Ru", "Ru", "Ru", "Ru", "Ru", "Ru", "Ru", "Ru", "Ru", "Ru", "Ru", "Ru", "Ru", "Ru", "Ru", "Ru", "Ru", "Ru", "Ru", "Ru", "Ru", "Ru", "Ru", "Ru", "Ru", "Ru", "Ru", "Ru", "Ru", "Ru", "Ru", "Ru", "Ru", "Ru", "Ru", "Ru", "Ru"], "cell": [[10.8148, 0.0, 0.0], [-5.4074, 9.365892, 0.0], [0.0, 0.0, 12.7848]], "positions": [[0.0, 0.0, 0.0], [0.0, 1.560982, 2.1308], [0.0, 0.0, 4.2616], [0.0, 1.560982, 6.3924], [0.0, 0.0, 8.5232], [0.0, 1.560982, 10.654], [-1.35185, 2.341473, 0.0], [-1.35185, 3.902455, 2.1308], [-1.35185, 2.341473, 4.2616], [-1.35185, 3.902455, 6.3924], [-1.35185, 2.341473, 8.5232], [-1.35185, 3.902455, 10.654], [-2.7037, 4.682946, 0.0], [-2.7037, 6.243928, 2.1308], [-2.7037, 4.682946, 4.2616], [-2.7037, 6.243928, 6.3924], [-2.7037, 4.682946, 8.5232], [-2.7037, 6.243928, 10.654], [-4.05555, 7.024419, 0.0], [-4.05555, 8.585401, 2.1308], [-4.05555, 7.024419, 4.2616], [-4.05555, 8.585401, 6.3924], [-4.05555, 7.024419, 8.5232], [-4.05555, 8.585401, 10.654], [2.7037, 0.0, 0.0], [2.7037, 1.560982, 2.1308], [2.7037, 0.0, 4.2616], [2.7037, 1.560982, 6.3924], [2.7037, 0.0, 8.5232], [2.7037, 1.560982, 10.654], [1.35185, 2.341473, 0.0], [1.35185, 3.902455, 2.1308], [1.35185, 2.341473, 4.2616], [1.35185, 3.902455, 6.3924], [1.35185, 2.341473, 8.5232], [1.35185, 3.902455, 10.654], [0.0, 4.682946, 0.0], [0.0, 6.243928, 2.1308], [0.0, 4.682946, 4.2616], [0.0, 6.243928, 6.3924], [0.0, 4.682946, 8.5232], [0.0, 6.243928, 10.654], [-1.35185, 7.024419, 0.0], [-1.35185, 8.585401, 2.1308], [-1.35185, 7.024419, 4.2616], [-1.35185, 8.585401, 6.3924], [-1.35185, 7.024419, 8.5232], [-1.35185, 8.585401, 10.654], [5.4074, 0.0, 0.0], [5.4074, 1.560982, 2.1308], [5.4074, 0.0, 4.2616], [5.4074, 1.560982, 6.3924], [5.4074, 0.0, 8.5232], [5.4074, 1.560982, 10.654], [4.05555, 2.341473, 0.0], [4.05555, 3.902455, 2.1308], [4.05555, 2.341473, 4.2616], [4.05555, 3.902455, 6.3924], [4.05555, 2.341473, 8.5232], [4.05555, 3.902455, 10.654], [2.7037, 4.682946, 0.0], [2.7037, 6.243928, 2.1308], [2.7037, 4.682946, 4.2616], [2.7037, 6.243928, 6.3924], [2.7037, 4.682946, 8.5232], [2.7037, 6.243928, 10.654], [1.35185, 7.024419, 0.0], [1.35185, 8.585401, 2.1308], [1.35185, 7.024419, 4.2616], [1.35185, 8.585401, 6.3924], [1.35185, 7.024419, 8.5232], [1.35185, 8.585401, 10.654], [8.1111, 0.0, 0.0], [8.1111, 1.560982, 2.1308], [8.1111, 0.0, 4.2616], [8.1111, 1.560982, 6.3924], [8.1111, 0.0, 8.5232], [8.1111, 1.560982, 10.654], [6.75925, 2.341473, 0.0], [6.75925, 3.902455, 2.1308], [6.75925, 2.341473, 4.2616], [6.75925, 3.902455, 6.3924], [6.75925, 2.341473, 8.5232], [6.75925, 3.902455, 10.654], [5.4074, 4.682946, 0.0], [5.4074, 6.243928, 2.1308], [5.4074, 4.682946, 4.2616], [5.4074, 6.243928, 6.3924], [5.4074, 4.682946, 8.5232], [5.4074, 6.243928, 10.654], [4.05555, 7.024419, 0.0], [4.05555, 8.585401, 2.1308], [4.05555, 7.024419, 4.2616], [4.05555, 8.585401, 6.3924], [4.05555, 7.024419, 8.5232], [4.05555, 8.585401, 10.654]]}, "relaxed_by_dft_angstrom": {"symbols": ["Ru", "Ru", "Ru", "Ru", "Ru", "Ru", "Ru", "Ru", "Ru", "Ru", "Ru", "Ru", "Ru", "Ru", "Ru", "Ru", "Ru", "Ru", "Ru", "Ru", "Ru", "Ru", "Ru", "Ru", "Ru", "Ru", "Ru", "Ru", "Ru", "Ru", "Ru", "Ru", "Ru", "Ru", "Ru", "Ru", "Ru", "Ru", "Ru", "Ru", "Ru", "Ru", "Ru", "Ru", "Ru", "Ru", "Ru", "Ru", "Ru", "Ru", "Ru", "Ru", "Ru", "Ru", "Ru", "Ru", "Ru", "Ru", "Ru", "Ru", "Ru", "Ru", "Ru", "Ru", "Ru", "Ru", "Ru", "Ru", "Ru", "Ru", "Ru", "Ru", "Ru", "Ru", "Ru", "Ru", "Ru", "Ru", "Ru", "Ru", "Ru", "Ru", "Ru", "Ru", "Ru", "Ru", "Ru", "Ru", "Ru", "Ru", "Ru", "Ru", "Ru", "Ru", "Ru", "Ru"], "cell": [[10.8148, 0.0, 0.0], [-5.4074, 9.365892, 0.0], [0.0, 0.0, 12.7848]], "positions": [[-0.0, -0.0, -0.0], [0.0, 1.560982, 2.1308], [-0.0, -0.0, 4.2616], [0.0, 1.560982, 6.3924], [-0.0, -0.0, 8.5232], [0.0, 1.560982, 10.654], [-1.35185, 2.341473, -0.0], [-1.35185, 3.902455, 2.1308], [-1.35185, 2.341473, 4.2616], [-1.35185, 3.902455, 6.3924], [-1.35185, 2.341473, 8.5232], [-1.35185, 3.902455, 10.654], [-2.7037, 4.682946, -0.0], [-2.7037, 6.243928, 2.1308], [-2.7037, 4.682946, 4.2616], [-2.7037, 6.243928, 6.3924], [-2.7037, 4.682946, 8.5232], [-2.7037, 6.243928, 10.654], [-4.05555, 7.024419, -0.0], [-4.05555, 8.585401, 2.1308], [-4.05555, 7.024419, 4.2616], [-4.05555, 8.585401, 6.3924], [-4.05555, 7.024419, 8.5232], [-4.05555, 8.585401, 10.654], [2.7037, -0.0, -0.0], [2.7037, 1.560982, 2.1308], [2.7037, -0.0, 4.2616], [2.7037, 1.560982, 6.3924], [2.7037, -0.0, 8.5232], [2.7037, 1.560982, 10.654], [1.35185, 2.341473, -0.0], [1.35185, 3.902455, 2.1308], [1.35185, 2.341473, 4.2616], [1.35185, 3.902455, 6.3924], [1.35185, 2.341473, 8.5232], [1.35185, 3.902455, 10.654], [-0.0, 4.682946, -0.0], [0.0, 6.243928, 2.1308], [-0.0, 4.682946, 4.2616], [0.0, 6.243928, 6.3924], [-0.0, 4.682946, 8.5232], [0.0, 6.243928, 10.654], [-1.35185, 7.024419, -0.0], [-1.35185, 8.585401, 2.1308], [-1.35185, 7.024419, 4.2616], [-1.35185, 8.585401, 6.3924], [-1.35185, 7.024419, 8.5232], [-1.35185, 8.585401, 10.654], [5.4074, -0.0, -0.0], [5.4074, 1.560982, 2.1308], [5.4074, -0.0, 4.2616], [5.4074, 1.560982, 6.3924], [5.4074, -0.0, 8.5232], [5.4074, 1.560982, 10.654], [4.05555, 2.341473, -0.0], [4.05555, 3.902455, 2.1308], [4.05555, 2.341473, 4.2616], [4.05555, 3.902455, 6.3924], [4.05555, 2.341473, 8.5232], [4.05555, 3.902455, 10.654], [2.7037, 4.682946, -0.0], [2.7037, 6.243928, 2.1308], [2.7037, 4.682946, 4.2616], [2.7037, 6.243928, 6.3924], [2.7037, 4.682946, 8.5232], [2.7037, 6.243928, 10.654], [1.35185, 7.024419, -0.0], [1.35185, 8.585401, 2.1308], [1.35185, 7.024419, 4.2616], [1.35185, 8.585401, 6.3924], [1.35185, 7.024419, 8.5232], [1.35185, 8.585401, 10.654], [8.1111, -0.0, -0.0], [8.1111, 1.560982, 2.1308], [8.1111, -0.0, 4.2616], [8.1111, 1.560982, 6.3924], [8.1111, -0.0, 8.5232], [8.1111, 1.560982, 10.654], [6.75925, 2.341473, -0.0], [6.75925, 3.902455, 2.1308], [6.75925, 2.341473, 4.2616], [6.75925, 3.902455, 6.3924], [6.75925, 2.341473, 8.5232], [6.75925, 3.902455, 10.654], [5.4074, 4.682946, -0.0], [5.4074, 6.243928, 2.1308], [5.4074, 4.682946, 4.2616], [5.4074, 6.243928, 6.3924], [5.4074, 4.682946, 8.5232], [5.4074, 6.243928, 10.654], [4.05555, 7.024419, -0.0], [4.05555, 8.585401, 2.1308], [4.05555, 7.024419, 4.2616], [4.05555, 8.585401, 6.3924], [4.05555, 7.024419, 8.5232], [4.05555, 8.585401, 10.654]]}}, {"cell": "grain with one Ca", "site": "in place of one Ru, 12 neighbours at 2.74–2.78 Å and the next at 3.76", "energy_from_the_grain_eV": 0.0, "k_mesh": [5, 5, 5], "energy_eV": -561435.7710175582, "stress_GPa": [[-1.9945, 0.0, 0.0], [0.0, -1.9945, 0.0], [0.0, 0.0, -2.7548]], "total_site_moment_bohr_magnetons": 0.0, "start_made_by": "relaxation in the learned potential PET-OMat", "start_angstrom": {"symbols": ["Ca", "Ru", "Ru", "Ru", "Ru", "Ru", "Ru", "Ru", "Ru", "Ru", "Ru", "Ru", "Ru", "Ru", "Ru", "Ru", "Ru", "Ru", "Ru", "Ru", "Ru", "Ru", "Ru", "Ru", "Ru", "Ru", "Ru", "Ru", "Ru", "Ru", "Ru", "Ru", "Ru", "Ru", "Ru", "Ru", "Ru", "Ru", "Ru", "Ru", "Ru", "Ru", "Ru", "Ru", "Ru", "Ru", "Ru", "Ru", "Ru", "Ru", "Ru", "Ru", "Ru", "Ru", "Ru", "Ru", "Ru", "Ru", "Ru", "Ru", "Ru", "Ru", "Ru", "Ru", "Ru", "Ru", "Ru", "Ru", "Ru", "Ru", "Ru", "Ru", "Ru", "Ru", "Ru", "Ru", "Ru", "Ru", "Ru", "Ru", "Ru", "Ru", "Ru", "Ru", "Ru", "Ru", "Ru", "Ru", "Ru", "Ru", "Ru", "Ru", "Ru", "Ru", "Ru", "Ru"], "cell": [[10.8148, 0.0, 0.0], [-5.4074, 9.365892, 0.0], [0.0, 0.0, 12.7848]], "positions": [[0.000944, 0.003896, 0.004883], [0.000944, 1.613148, 2.220669], [0.000944, 0.003896, 4.261889], [0.000944, 1.56255, 6.397283], [0.000944, 0.003896, 8.532677], [0.000944, 1.613148, 10.573897], [-1.392906, 2.414166, 0.004883], [-1.35302, 3.911698, 2.15185], [-1.363009, 2.351811, 4.286404], [-1.351181, 3.911981, 6.397283], [-1.363009, 2.351811, 8.508162], [-1.35302, 3.911698, 10.642716], [-2.692311, 4.692873, 0.004883], [-2.699183, 6.24332, 2.15185], [-2.705239, 4.685409, 4.271727], [-2.698018, 6.244771, 6.397283], [-2.705239, 4.685409, 8.522839], [-2.699183, 6.24332, 10.642716], [-4.016026, 6.957544, 0.004883], [-4.012803, 8.565163, 2.220669], [-4.055079, 7.014613, 4.286404], [-4.056622, 8.590462, 6.397283], [-4.055079, 7.014613, 8.508162], [-4.012803, 8.565163, 10.573897], [2.785224, 0.005871, 0.004883], [2.691529, 1.557306, 2.12878], [2.716274, 0.011157, 4.286404], [2.707155, 1.566328, 6.397283], [2.716274, 0.011157, 8.508162], [2.691529, 1.557306, 10.665786], [1.394794, 2.414166, 0.004883], [1.354908, 3.911698, 2.15185], [1.364897, 2.351811, 4.286404], [1.353069, 3.911981, 6.397283], [1.364897, 2.351811, 8.508162], [1.354908, 3.911698, 10.642716], [0.000944, 4.679443, 0.004883], [0.000944, 6.247824, 2.136314], [0.000944, 4.690953, 4.269409], [0.000944, 6.247824, 6.397283], [0.000944, 4.690953, 8.525157], [0.000944, 6.247824, 10.658252], [-1.357314, 7.032015, 0.004883], [-1.345219, 8.588455, 2.15185], [-1.347346, 7.02626, 4.269409], [-1.345893, 8.586721, 6.397283], [-1.347346, 7.02626, 8.525157], [-1.345219, 8.588455, 10.642716], [5.408344, -0.008165, 0.004883], [5.408344, 1.564609, 2.13824], [5.408344, 0.006763, 4.271727], [5.408344, 1.569159, 6.397283], [5.408344, 0.006763, 8.522839], [5.408344, 1.564609, 10.656326], [4.055754, 2.344942, 0.004883], [4.056261, 3.906486, 2.13824], [4.054674, 2.344319, 4.263941], [4.060202, 3.904211, 6.397283], [4.054674, 2.344319, 8.530625], [4.056261, 3.906486, 10.656326], [2.694199, 4.692873, 0.004883], [2.701071, 6.24332, 2.15185], [2.707127, 4.685409, 4.271727], [2.699906, 6.244771, 6.397283], [2.707127, 4.685409, 8.522839], [2.701071, 6.24332, 10.642716], [1.359202, 7.032015, 0.004883], [1.347107, 8.588455, 2.15185], [1.349234, 7.02626, 4.269409], [1.347781, 8.586721, 6.397283], [1.349234, 7.02626, 8.525157], [1.347107, 8.588455, 10.642716], [8.031465, 0.005871, 0.004883], [8.125159, 1.557306, 2.12878], [8.100414, 0.011157, 4.286404], [8.109533, 1.566328, 6.397283], [8.100414, 0.011157, 8.508162], [8.125159, 1.557306, 10.665786], [6.760934, 2.344942, 0.004883], [6.760427, 3.906486, 2.13824], [6.762014, 2.344319, 4.263941], [6.756487, 3.904211, 6.397283], [6.762014, 2.344319, 8.530625], [6.760427, 3.906486, 10.656326], [5.408344, 4.687697, 0.004883], [5.408344, 6.262969, 2.12878], [5.408344, 4.688944, 4.263941], [5.408344, 6.244925, 6.397283], [5.408344, 4.688944, 8.530625], [5.408344, 6.262969, 10.665786], [4.017915, 6.957544, 0.004883], [4.014692, 8.565163, 2.220669], [4.056967, 7.014613, 4.286404], [4.05851, 8.590462, 6.397283], [4.056967, 7.014613, 8.508162], [4.014692, 8.565163, 10.573897]]}, "relaxed_by_dft_angstrom": {"symbols": ["Ca", "Ru", "Ru", "Ru", "Ru", "Ru", "Ru", "Ru", "Ru", "Ru", "Ru", "Ru", "Ru", "Ru", "Ru", "Ru", "Ru", "Ru", "Ru", "Ru", "Ru", "Ru", "Ru", "Ru", "Ru", "Ru", "Ru", "Ru", "Ru", "Ru", "Ru", "Ru", "Ru", "Ru", "Ru", "Ru", "Ru", "Ru", "Ru", "Ru", "Ru", "Ru", "Ru", "Ru", "Ru", "Ru", "Ru", "Ru", "Ru", "Ru", "Ru", "Ru", "Ru", "Ru", "Ru", "Ru", "Ru", "Ru", "Ru", "Ru", "Ru", "Ru", "Ru", "Ru", "Ru", "Ru", "Ru", "Ru", "Ru", "Ru", "Ru", "Ru", "Ru", "Ru", "Ru", "Ru", "Ru", "Ru", "Ru", "Ru", "Ru", "Ru", "Ru", "Ru", "Ru", "Ru", "Ru", "Ru", "Ru", "Ru", "Ru", "Ru", "Ru", "Ru", "Ru", "Ru"], "cell": [[10.8148, 0.0, 0.0], [-5.4074, 9.365892, 0.0], [0.0, 0.0, 12.7848]], "positions": [[0.000944, 0.003896, 0.004883], [0.000944, 1.612657, 2.222785], [0.000944, 0.003896, 4.265376], [0.000944, 1.566803, 6.397283], [0.000944, 0.003896, 8.52919], [0.000944, 1.612657, 10.571781], [-1.392286, 2.414087, 0.004883], [-1.353112, 3.908324, 2.151258], [-1.365525, 2.352122, 4.284404], [-1.351561, 3.913086, 6.397283], [-1.365525, 2.352122, 8.510162], [-1.353112, 3.908324, 10.643308], [-2.692184, 4.692946, 0.004883], [-2.70215, 6.244927, 2.151258], [-2.705953, 4.684997, 4.271431], [-2.697251, 6.243889, 6.397283], [-2.705953, 4.684997, 8.523135], [-2.70215, 6.244927, 10.643308], [-4.015784, 6.95812, 0.004883], [-4.013228, 8.565408, 2.222785], [-4.056068, 7.012279, 4.284404], [-4.052939, 8.588335, 6.397283], [-4.056068, 7.012279, 8.510162], [-4.013228, 8.565408, 10.571781], [2.784846, 0.005373, 0.004883], [2.689457, 1.55611, 2.128983], [2.717801, 0.01318, 4.284404], [2.707288, 1.566405, 6.397283], [2.717801, 0.01318, 8.510162], [2.689457, 1.55611, 10.665583], [1.394174, 2.414087, 0.004883], [1.355, 3.908324, 2.151258], [1.367413, 2.352122, 4.284404], [1.35345, 3.913086, 6.397283], [1.367413, 2.352122, 8.510162], [1.355, 3.908324, 10.643308], [0.000944, 4.675319, 0.004883], [0.000944, 6.247824, 2.137903], [0.000944, 4.689214, 4.266394], [0.000944, 6.247824, 6.397283], [0.000944, 4.689214, 8.528172], [0.000944, 6.247824, 10.656663], [-1.360886, 7.034077, 0.004883], [-1.348094, 8.590221, 2.151258], [-1.348852, 7.027129, 4.266394], [-1.344746, 8.586498, 6.397283], [-1.348852, 7.027129, 8.528172], [-1.348094, 8.590221, 10.643308], [5.408344, -0.008311, 0.004883], [5.408344, 1.564961, 2.137625], [5.408344, 0.007588, 4.271431], [5.408344, 1.567382, 6.397283], [5.408344, 0.007588, 8.523135], [5.408344, 1.564961, 10.656941], [4.049706, 2.341451, 0.004883], [4.056566, 3.90631, 2.137625], [4.054506, 2.344222, 4.263437], [4.058662, 3.905099, 6.397283], [4.054506, 2.344222, 8.531129], [4.056566, 3.90631, 10.656941], [2.694072, 4.692946, 0.004883], [2.704038, 6.244927, 2.151258], [2.707841, 4.684997, 4.271431], [2.699139, 6.243889, 6.397283], [2.707841, 4.684997, 8.523135], [2.704038, 6.244927, 10.643308], [1.362774, 7.034077, 0.004883], [1.349982, 8.590221, 2.151258], [1.35074, 7.027129, 4.266394], [1.346634, 8.586498, 6.397283], [1.35074, 7.027129, 8.528172], [1.349982, 8.590221, 10.643308], [8.031842, 0.005373, 0.004883], [8.127231, 1.55611, 2.128983], [8.098887, 0.01318, 4.284404], [8.1094, 1.566405, 6.397283], [8.098887, 0.01318, 8.510162], [8.127231, 1.55611, 10.665583], [6.766982, 2.341451, 0.004883], [6.760122, 3.90631, 2.137625], [6.762182, 2.344222, 4.263437], [6.758026, 3.905099, 6.397283], [6.762182, 2.344222, 8.531129], [6.760122, 3.90631, 10.656941], [5.408344, 4.69468, 0.004883], [5.408344, 6.265361, 2.128983], [5.408344, 4.689138, 4.263437], [5.408344, 6.244772, 6.397283], [5.408344, 4.689138, 8.531129], [5.408344, 6.265361, 10.665583], [4.017672, 6.95812, 0.004883], [4.015116, 8.565408, 2.222785], [4.057956, 7.012279, 4.284404], [4.054827, 8.588335, 6.397283], [4.057956, 7.012279, 8.510162], [4.015116, 8.565408, 10.571781]]}}, {"cell": "close-packed stack, pure, with no fault", "k_mesh": [17, 17, 6], "energy_eV": -141376.86864928063, "stress_GPa": [[-0.0061, -0.0, -0.0], [-0.0, -0.0061, 0.0], [-0.0, 0.0, -0.0593]], "total_site_moment_bohr_magnetons": 0.0, "start_made_by": "the ideal lattice", "start_angstrom": {"symbols": ["Ru", "Ru", "Ru", "Ru", "Ru", "Ru", "Ru", "Ru", "Ru", "Ru", "Ru", "Ru", "Ru", "Ru", "Ru", "Ru", "Ru", "Ru", "Ru", "Ru", "Ru", "Ru", "Ru", "Ru"], "cell": [[5.408, 0.0, 0.0], [2.704, 4.683465, 0.0], [0.0, 0.0, 12.786]], "positions": [[0.0, 0.0, 0.0], [6.76, 3.902888, 2.131], [1.352, 2.341733, 0.0], [5.408, 1.561155, 2.131], [2.704, 0.0, 0.0], [4.056, 3.902888, 2.131], [4.056, 2.341733, 0.0], [2.704, 1.561155, 2.131], [0.0, 0.0, 4.262], [6.76, 3.902888, 6.393], [1.352, 2.341733, 4.262], [5.408, 1.561155, 6.393], [2.704, 0.0, 4.262], [4.056, 3.902888, 6.393], [4.056, 2.341733, 4.262], [2.704, 1.561155, 6.393], [0.0, 0.0, 8.524], [6.76, 3.902888, 10.655], [1.352, 2.341733, 8.524], [5.408, 1.561155, 10.655], [2.704, 0.0, 8.524], [4.056, 3.902888, 10.655], [4.056, 2.341733, 8.524], [2.704, 1.561155, 10.655]]}, "relaxed_by_dft_angstrom": {"symbols": ["Ru", "Ru", "Ru", "Ru", "Ru", "Ru", "Ru", "Ru", "Ru", "Ru", "Ru", "Ru", "Ru", "Ru", "Ru", "Ru", "Ru", "Ru", "Ru", "Ru", "Ru", "Ru", "Ru", "Ru"], "cell": [[5.408, 0.0, 0.0], [2.704, 4.683465, 0.0], [0.0, 0.0, 12.786]], "positions": [[-0.0, 0.0, -0.0], [6.76, 3.902888, 2.131], [1.352, 2.341733, -0.0], [5.408, 1.561155, 2.131], [2.704, 0.0, -0.0], [4.056, 3.902888, 2.131], [4.056, 2.341733, -0.0], [2.704, 1.561155, 2.131], [-0.0, 0.0, 4.262], [6.76, 3.902888, 6.393], [1.352, 2.341733, 4.262], [5.408, 1.561155, 6.393], [2.704, 0.0, 4.262], [4.056, 3.902888, 6.393], [4.056, 2.341733, 4.262], [2.704, 1.561155, 6.393], [-0.0, 0.0, 8.524], [6.76, 3.902888, 10.655], [1.352, 2.341733, 8.524], [5.408, 1.561155, 10.655], [2.704, 0.0, 8.524], [4.056, 3.902888, 10.655], [4.056, 2.341733, 8.524], [2.704, 1.561155, 10.655]]}}, {"cell": "close-packed stack, pure, with a fault", "k_mesh": [17, 17, 6], "energy_eV": -141375.7587891387, "stress_GPa": [[0.8181, -0.0008, 0.0001], [-0.0008, 0.8171, -0.0001], [0.0001, -0.0001, -4.6224]], "total_site_moment_bohr_magnetons": 0.0, "start_made_by": "the ideal lattice", "start_angstrom": {"symbols": ["Ru", "Ru", "Ru", "Ru", "Ru", "Ru", "Ru", "Ru", "Ru", "Ru", "Ru", "Ru", "Ru", "Ru", "Ru", "Ru", "Ru", "Ru", "Ru", "Ru", "Ru", "Ru", "Ru", "Ru"], "cell": [[5.408, 0.0, 0.0], [2.704, 4.683465, 0.0], [-1.352, 0.780578, 12.786]], "positions": [[0.0, 0.0, 0.0], [6.76, 3.902888, 2.131], [1.352, 2.341733, 0.0], [5.408, 1.561155, 2.131], [2.704, 0.0, 0.0], [4.056, 3.902888, 2.131], [4.056, 2.341733, 0.0], [2.704, 1.561155, 2.131], [2.704, 4.683465, 4.262], [1.352, 3.902888, 6.393], [1.352, 2.341733, 4.262], [0.0, 1.561155, 6.393], [5.408, 4.683465, 4.262], [4.056, 3.902888, 6.393], [4.056, 2.341733, 4.262], [2.704, 1.561155, 6.393], [2.704, 4.683465, 8.524], [1.352, 3.902888, 10.655], [1.352, 2.341733, 8.524], [0.0, 1.561155, 10.655], [5.408, 4.683465, 8.524], [4.056, 3.902888, 10.655], [4.056, 2.341733, 8.524], [2.704, 1.561155, 10.655]]}, "relaxed_by_dft_angstrom": {"symbols": ["Ru", "Ru", "Ru", "Ru", "Ru", "Ru", "Ru", "Ru", "Ru", "Ru", "Ru", "Ru", "Ru", "Ru", "Ru", "Ru", "Ru", "Ru", "Ru", "Ru", "Ru", "Ru", "Ru", "Ru"], "cell": [[5.408, 0.0, 0.0], [2.704, 4.683465, 0.0], [-1.352, 0.780578, 12.786]], "positions": [[3.4e-05, -2e-05, 0.042559], [6.760016, 3.902878, 2.158645], [1.352034, 2.341713, 0.042559], [5.408016, 1.561146, 2.158645], [2.704034, -2e-05, 0.042559], [4.056016, 3.902878, 2.158645], [4.056034, 2.341713, 0.042559], [2.704016, 1.561146, 2.158645], [2.704011, 4.683459, 4.260442], [1.351989, 3.902894, 6.394558], [1.352011, 2.341726, 4.260442], [-1.1e-05, 1.561162, 6.394558], [5.408011, 4.683459, 4.260442], [4.055989, 3.902894, 6.394558], [4.056011, 2.341726, 4.260442], [2.703989, 1.561162, 6.394558], [2.703984, 4.683475, 8.496355], [1.351966, 3.902908, 10.612441], [1.351984, 2.341742, 8.496355], [-3.4e-05, 1.561175, 10.612441], [5.407984, 4.683475, 8.496355], [4.055966, 3.902908, 10.612441], [4.055984, 2.341742, 8.496355], [2.703966, 1.561175, 10.612441]]}}, {"cell": "close-packed stack, one Ca, with no fault", "k_mesh": [17, 17, 6], "energy_eV": -137305.19658155637, "stress_GPa": [[0.9019, 0.0, -0.0], [0.0, 0.9019, -0.0], [-0.0, -0.0, -1.8667]], "total_site_moment_bohr_magnetons": 0.0, "start_made_by": "the ideal lattice", "start_angstrom": {"symbols": ["Ca", "Ru", "Ru", "Ru", "Ru", "Ru", "Ru", "Ru", "Ru", "Ru", "Ru", "Ru", "Ru", "Ru", "Ru", "Ru", "Ru", "Ru", "Ru", "Ru", "Ru", "Ru", "Ru", "Ru"], "cell": [[5.452, 0.0, 0.0], [2.726, 4.721571, 0.0], [0.0, 0.0, 12.888]], "positions": [[0.0, 0.0, 0.0], [6.815, 3.934642, 2.148], [1.363, 2.360785, 0.0], [5.452, 1.573857, 2.148], [2.726, 0.0, 0.0], [4.089, 3.934642, 2.148], [4.089, 2.360785, 0.0], [2.726, 1.573857, 2.148], [0.0, 0.0, 4.296], [6.815, 3.934642, 6.444], [1.363, 2.360785, 4.296], [5.452, 1.573857, 6.444], [2.726, 0.0, 4.296], [4.089, 3.934642, 6.444], [4.089, 2.360785, 4.296], [2.726, 1.573857, 6.444], [0.0, 0.0, 8.592], [6.815, 3.934642, 10.74], [1.363, 2.360785, 8.592], [5.452, 1.573857, 10.74], [2.726, 0.0, 8.592], [4.089, 3.934642, 10.74], [4.089, 2.360785, 8.592], [2.726, 1.573857, 10.74]]}, "relaxed_by_dft_angstrom": {"symbols": ["Ca", "Ru", "Ru", "Ru", "Ru", "Ru", "Ru", "Ru", "Ru", "Ru", "Ru", "Ru", "Ru", "Ru", "Ru", "Ru", "Ru", "Ru", "Ru", "Ru", "Ru", "Ru", "Ru", "Ru"], "cell": [[5.452, 0.0, 0.0], [2.726, 4.721571, 0.0], [0.0, 0.0, 12.888]], "positions": [[0.0, -0.0, -0.0], [6.778988, 3.913851, 2.26082], [1.361516, 2.361642, -0.0], [5.452, 1.61544, 2.26082], [2.726, -0.001714, 0.0], [4.125012, 3.913851, 2.26082], [4.090484, 2.361642, 0.0], [2.726, 1.573857, 2.105812], [0.0, -0.0, 4.314307], [6.817579, 3.936131, 6.444], [1.382007, 2.349812, 4.333471], [5.452, 1.570879, 6.444], [2.726, 0.021947, 4.333471], [4.086421, 3.936131, 6.444], [4.069993, 2.349812, 4.333471], [2.726, 1.573857, 6.444], [0.0, -0.0, 8.573693], [6.778988, 3.913851, 10.62718], [1.382007, 2.349812, 8.554529], [5.452, 1.61544, 10.62718], [2.726, 0.021947, 8.554529], [4.125012, 3.913851, 10.62718], [4.069993, 2.349812, 8.554529], [2.726, 1.573857, 10.782188]]}}, {"cell": "close-packed stack, one Ca in layer 1 from a fault", "k_mesh": [17, 17, 6], "energy_eV": -137304.7244157114, "stress_GPa": [[0.5928, -0.0747, 0.2427], [-0.0747, 0.5066, -0.1401], [0.2427, -0.1401, -5.2842]], "total_site_moment_bohr_magnetons": 0.0, "start_made_by": "the ideal lattice", "start_angstrom": {"symbols": ["Ca", "Ru", "Ru", "Ru", "Ru", "Ru", "Ru", "Ru", "Ru", "Ru", "Ru", "Ru", "Ru", "Ru", "Ru", "Ru", "Ru", "Ru", "Ru", "Ru", "Ru", "Ru", "Ru", "Ru"], "cell": [[5.452, 0.0, 0.0], [2.726, 4.721571, 0.0], [-1.363, 0.786928, 12.888]], "positions": [[0.0, 0.0, 0.0], [6.815, 3.934642, 2.148], [1.363, 2.360785, 0.0], [5.452, 1.573857, 2.148], [2.726, 0.0, 0.0], [4.089, 3.934642, 2.148], [4.089, 2.360785, 0.0], [2.726, 1.573857, 2.148], [2.726, 4.721571, 4.296], [1.363, 3.934642, 6.444], [1.363, 2.360785, 4.296], [0.0, 1.573857, 6.444], [5.452, 4.721571, 4.296], [4.089, 3.934642, 6.444], [4.089, 2.360785, 4.296], [2.726, 1.573857, 6.444], [2.726, 4.721571, 8.592], [1.363, 3.934642, 10.74], [1.363, 2.360785, 8.592], [0.0, 1.573857, 10.74], [5.452, 4.721571, 8.592], [4.089, 3.934642, 10.74], [4.089, 2.360785, 8.592], [2.726, 1.573857, 10.74]]}, "relaxed_by_dft_angstrom": {"symbols": ["Ca", "Ru", "Ru", "Ru", "Ru", "Ru", "Ru", "Ru", "Ru", "Ru", "Ru", "Ru", "Ru", "Ru", "Ru", "Ru", "Ru", "Ru", "Ru", "Ru", "Ru", "Ru", "Ru", "Ru"], "cell": [[5.452, 0.0, 0.0], [2.726, 4.721571, 0.0], [-1.363, 0.786928, 12.888]], "positions": [[-0.128585, 0.074238, -0.046831], [6.797141, 3.904277, 2.28006], [1.436367, 2.318427, 0.03201], [5.469367, 1.604506, 2.28006], [2.601214, -0.045484, 0.060154], [4.096723, 3.930184, 2.266959], [4.065997, 2.491595, 0.060154], [2.753359, 1.558061, 2.15012], [2.729741, 4.719411, 4.306357], [1.370902, 3.938843, 6.4508], [1.383059, 2.349204, 4.338389], [0.000313, 1.564913, 6.4508], [5.455143, 4.728737, 4.336639], [4.095014, 3.93117, 6.454751], [4.084365, 2.35448, 4.336639], [2.739966, 1.565794, 6.42244], [2.745736, 4.710176, 8.533811], [1.375415, 3.83887, 10.609062], [1.365367, 2.359419, 8.522645], [0.089148, 1.610991, 10.609062], [5.45321, 4.709849, 8.548268], [4.13479, 3.908205, 10.76872], [4.099756, 2.365598, 8.548268], [2.66249, 1.610524, 10.560664]]}}, {"cell": "close-packed stack, one Ca in layer 2 from a fault", "k_mesh": [17, 17, 6], "energy_eV": -137304.42455692028, "stress_GPa": [[1.1834, -0.0657, -0.0735], [-0.0657, 1.1076, 0.0424], [-0.0735, 0.0424, -5.4142]], "total_site_moment_bohr_magnetons": 0.0, "start_made_by": "the ideal lattice", "start_angstrom": {"symbols": ["Ru", "Ca", "Ru", "Ru", "Ru", "Ru", "Ru", "Ru", "Ru", "Ru", "Ru", "Ru", "Ru", "Ru", "Ru", "Ru", "Ru", "Ru", "Ru", "Ru", "Ru", "Ru", "Ru", "Ru"], "cell": [[5.452, 0.0, 0.0], [2.726, 4.721571, 0.0], [-1.363, 0.786928, 12.888]], "positions": [[0.0, 0.0, 0.0], [6.815, 3.934642, 2.148], [1.363, 2.360785, 0.0], [5.452, 1.573857, 2.148], [2.726, 0.0, 0.0], [4.089, 3.934642, 2.148], [4.089, 2.360785, 0.0], [2.726, 1.573857, 2.148], [2.726, 4.721571, 4.296], [1.363, 3.934642, 6.444], [1.363, 2.360785, 4.296], [0.0, 1.573857, 6.444], [5.452, 4.721571, 4.296], [4.089, 3.934642, 6.444], [4.089, 2.360785, 4.296], [2.726, 1.573857, 6.444], [2.726, 4.721571, 8.592], [1.363, 3.934642, 10.74], [1.363, 2.360785, 8.592], [0.0, 1.573857, 10.74], [5.452, 4.721571, 8.592], [4.089, 3.934642, 10.74], [4.089, 2.360785, 8.592], [2.726, 1.573857, 10.74]]}, "relaxed_by_dft_angstrom": {"symbols": ["Ru", "Ca", "Ru", "Ru", "Ru", "Ru", "Ru", "Ru", "Ru", "Ru", "Ru", "Ru", "Ru", "Ru", "Ru", "Ru", "Ru", "Ru", "Ru", "Ru", "Ru", "Ru", "Ru", "Ru"], "cell": [[5.452, 0.0, 0.0], [2.726, 4.721571, 0.0], [-1.363, 0.786928, 12.888]], "positions": [[0.076092, 0.054696, -0.092023], [6.817307, 3.93331, 2.116249], [1.353678, 2.26754, -0.092023], [5.455573, 1.571794, 2.1917], [2.64023, 0.049519, -0.086828], [4.090445, 3.936321, 2.191781], [4.094378, 2.35768, 0.121052], [2.725269, 1.571766, 2.191781], [2.756827, 4.737937, 4.396348], [1.365248, 3.933344, 6.43879], [1.36424, 2.325905, 4.396348], [-0.01455, 1.582257, 6.489339], [5.42655, 4.736264, 4.402536], [4.09129, 3.916475, 6.480081], [4.091961, 2.359076, 4.274549], [2.742878, 1.580957, 6.480081], [2.721299, 4.711491, 8.555254], [1.331932, 3.952579, 10.663103], [1.369379, 2.369896, 8.555254], [0.012412, 1.56669, 10.702835], [5.452854, 4.721078, 8.57565], [4.116535, 3.966253, 10.690873], [4.08178, 2.364954, 8.546394], [2.712392, 1.534205, 10.690873]]}}, {"cell": "close-packed stack, one Ca in layer 3 from a fault", "k_mesh": [17, 17, 6], "energy_eV": -137304.0946384057, "stress_GPa": [[1.8058, -0.0016, 0.1077], [-0.0016, 1.804, -0.0622], [0.1077, -0.0622, -6.0582]], "total_site_moment_bohr_magnetons": 0.0, "start_made_by": "the ideal lattice", "start_angstrom": {"symbols": ["Ru", "Ru", "Ru", "Ru", "Ru", "Ru", "Ru", "Ru", "Ca", "Ru", "Ru", "Ru", "Ru", "Ru", "Ru", "Ru", "Ru", "Ru", "Ru", "Ru", "Ru", "Ru", "Ru", "Ru"], "cell": [[5.452, 0.0, 0.0], [2.726, 4.721571, 0.0], [-1.363, 0.786928, 12.888]], "positions": [[0.0, 0.0, 0.0], [6.815, 3.934642, 2.148], [1.363, 2.360785, 0.0], [5.452, 1.573857, 2.148], [2.726, 0.0, 0.0], [4.089, 3.934642, 2.148], [4.089, 2.360785, 0.0], [2.726, 1.573857, 2.148], [2.726, 4.721571, 4.296], [1.363, 3.934642, 6.444], [1.363, 2.360785, 4.296], [0.0, 1.573857, 6.444], [5.452, 4.721571, 4.296], [4.089, 3.934642, 6.444], [4.089, 2.360785, 4.296], [2.726, 1.573857, 6.444], [2.726, 4.721571, 8.592], [1.363, 3.934642, 10.74], [1.363, 2.360785, 8.592], [0.0, 1.573857, 10.74], [5.452, 4.721571, 8.592], [4.089, 3.934642, 10.74], [4.089, 2.360785, 8.592], [2.726, 1.573857, 10.74]]}, "relaxed_by_dft_angstrom": {"symbols": ["Ru", "Ru", "Ru", "Ru", "Ru", "Ru", "Ru", "Ru", "Ca", "Ru", "Ru", "Ru", "Ru", "Ru", "Ru", "Ru", "Ru", "Ru", "Ru", "Ru", "Ru", "Ru", "Ru", "Ru"], "cell": [[5.452, 0.0, 0.0], [2.726, 4.721571, 0.0], [-1.363, 0.786928, 12.888]], "positions": [[0.017914, -0.010343, 0.040912], [6.792289, 3.925974, 2.076168], [1.343661, 2.371951, -0.002615], [5.448151, 1.597859, 2.076168], [2.709013, -0.027123, 0.001334], [4.113129, 3.920711, 2.078362], [4.103996, 2.389058, 0.001334], [2.727485, 1.573, 2.209524], [2.727737, 4.720568, 4.319193], [1.327221, 3.915708, 6.554293], [1.358706, 2.363264, 4.277628], [-0.001492, 1.614309, 6.554293], [5.453443, 4.719252, 4.282962], [4.123779, 3.914563, 6.559759], [4.09173, 2.360695, 4.282962], [2.726855, 1.573363, 6.397412], [2.724029, 4.722709, 8.580999], [1.34029, 3.888268, 10.699521], [1.382249, 2.349672, 8.599008], [0.028806, 1.616711, 10.699521], [5.454348, 4.745406, 8.598294], [4.115587, 3.919292, 10.71304], [4.069532, 2.346834, 8.598294], [2.697542, 1.590287, 10.681634]]}}], "run_times": ["r²SCAN lattice constants in the DFT code (2 atoms): 54 s on 16 vCPUs (Intel Xeon).", "r²SCAN equation of state in the DFT code (2 atoms): 19 s on 16 vCPUs (AMD EPYC).", "vibrations with the learned potential PET-OMat (96 atoms): 56 s on 16 vCPUs (AMD EPYC).", "search for sites, and vibrations, with the learned potential PET-OMat (96 atoms): 93 s on 16 vCPUs (AMD EPYC).", "r²SCAN relaxation, 4 runs (24 to 96 atoms): 39 to 299 s each on 16 vCPUs (AMD EPYC, Intel Xeon).", "r²SCAN relaxation, 4 runs (24 atoms): 171 to 981 s each on 60 vCPUs (AMD EPYC).", "search for states of lower symmetry with the learned potential PET-OMat (24 atoms): 31 s on 16 vCPUs (AMD EPYC)."]}